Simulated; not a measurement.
{"formula": "Cs2Al2O(OH)6", "space_group": "Aea2", "property": "spin–orbit splittings at the band edges", "method": {"name": "r²SCAN with spin–orbit coupling", "program": "dft", "known_error": "In our tests on 11 semiconductors with no atom heavier than tellurium, r²SCAN's split-off energies were typically 5% under the measured ones (in Carrier and Wei, arXiv:cond-mat/0403409), while its gaps are usually too narrow, and its spin splittings have had only one test against measurement (Sakano et al., arXiv:1205.3005)."}, "notes": ["The bands, and so the gap, were made self-consistent with spin–orbit coupling, with no atom moved.", "The remaining notes are on the crystal's structure and ground state.", "The gap in r²SCAN is typically 20 to 30% too narrow, by our tests."], "structure": {"cell": {"a": 10.609, "b": 7.831, "c": 10.561}, "sites": [["Cs", "8b", 0.2046, 0.0187, 0], ["Al", "8b", 0.0042, 0.2942, 0.2302], ["O", "4a", 0, 0, 0.7875], ["O", "8b", 0.0354, 0.2236, 0.5683], ["O", "8b", 0.113, 0.3282, 0.81], ["O", "8b", 0.1477, 0.1863, 0.2583], ["H", "8b", 0.0095, 0.3252, 0.9979], ["H", "8b", 0.1185, 0.4497, 0.791], ["H", "8b", 0.2285, 0.2434, 0.2705]], "relaxed_in": "r²SCAN", "starting_structure": "a guess, made by putting other elements into another crystal's structure, and relaxing or resizing it with learned potentials"}, "values": {"r²SCAN_gap_without_the_coupling_eV": 5.29, "r²SCAN_gap_with_the_coupling_eV": 5.29, "valence_top_at": "Γ", "conduction_bottom_at": "Γ", "valence_spin_splitting_meV": 0, "valence_spin_splitting_coefficient_α_eV_Å": "under 0.05", "conduction_spin_splitting_meV": 0, "conduction_spin_splitting_coefficient_α_eV_Å": "under 0.05"}, "ground_state": {"method": "r²SCAN", "program": "dft", "energy_above_hull_meV_per_atom": 0, "magnetic_order": "none"}, "notes_on_the_results": {"notes": ["Without the coupling, neither edge is a threefold level that lies clear of the other bands, so no split-off energy is given.", "Spins at the valence edge: the band's two branches lie within 1 meV of each other. Near Γ they have no splitting that is linear in k, or one with a coefficient under 0.05 eV Å. The fit gives about 0.016, which is too small to be resolved here.", "Spins at the conduction edge: the band's two branches lie within 1 meV of each other. Near Γ they have no splitting that is linear in k, or one with a coefficient under 0.05 eV Å. The fit gives about 0.020, which is too small to be resolved here."]}, "run_times": {"this_property": ["r²SCAN+SOC single point with band energies (34 atoms, 32 k-points, with a search for the band edges over many further k-points): 2.1 min on 16 vCPUs (Intel Xeon)."]}}